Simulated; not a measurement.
{"formula": "SrSn3Se4", "space_group": "Pm", "property": "lattice thermal conductivity", "of": {"temperature_K": 300}, "method": {"name": "the phonons' Boltzmann equation with three-phonon, four-phonon and isotope scattering, and wave-like tunnelling between branches, on forces from r²SCAN+rVV10", "program": "The DFT code, phono3py 4.13 and FourPhonon 1.3, with our own scripts for the force constants", "known_error": "In our tests near 300 K, some in PBEsol, crystals that were too anharmonic for this method or had imaginary modes came out at 0.3 to 4 times the measured value."}, "notes": ["The crystal is taken as perfectly ordered, and any mixing of its elements on one kind of site, as in a solid solution, would usually lower the conductivity, and greatly if their masses differ widely.", "An element's sites are numbered in the order in which the structure lists them.", "Wavevectors q are in the reciprocal axes of the conventional cell.", "The values leave out spin–orbit coupling."], "caution": "Some of these results are doubtful; see the notes after them.", "values": {"conductivity_W_per_m_K": null}, "structure": {"cell": {"a": 4.446, "b": 4.222, "c": 11.818, "beta": 91.96}, "sites": [["Sr", "1a", 0, 0, 0], ["Sn", "1a", 0.2247, 0, 0.5064], ["Sn", "1b", 0.5238, 0.5, 0.7308], ["Sn", "1b", 0.7349, 0.5, 0.2398], ["Se", "1a", 0.3324, 0, 0.2499], ["Se", "1a", 0.9318, 0, 0.7358], ["Se", "1b", 0.4928, 0.5, 0.9598], ["Se", "1b", 0.8277, 0.5, 0.4642]], "relaxed_in": "r²SCAN+rVV10", "starting_structure": "a calculated one from the Open Quantum Materials Database"}, "ground_state": {"method": "r²SCAN+rVV10", "program": "dft", "energy_above_hull_meV_per_atom": 31, "magnetic_order": "none"}, "notes_on_the_results": {"notes": ["The conductivity isn't settled, since at 300 K the calculated widths of its phonons are on average 8.9% of their frequencies, and we trust this perturbation theory only up to 8%. Without four-phonon scattering, whose calculated rates are unsure once they are so high, the mean width would be 5.6%. The fitted force constants give no imaginary phonon.", "The solution itself came to 0.73 W/(m K), as a mean over directions. That and the figures below may be far off, and count as no values. In our tests, crystals that were too anharmonic mostly came out at 0.4 to 0.9 times their measured conductivities, but CuI at 4 times. The force constants were fitted to the forces in 178 randomly displaced supercells, with Born charges found by perturbation theory with r²SCAN.", "By direction, the solution came to 0.79 W/(m K) along a, 0.99 along b and 0.41 along c.", "The heat capacity is 1.46 MJ/(m³ K). In displacements as large as classical thermal motion's, the cubic forces are 23% of the harmonic ones. The strongest bonds set that figure, which says little of a loosely held atom. Over all the modes, most of which carry little heat, the phonons' widths are on average 8.9% of their frequencies, and would be 5.6% without four-phonon scattering. Four-phonon collisions make 22% of the scattering of those that carry the heat.", "Half of the heat is carried by phonons below 43 cm⁻¹, and nine tenths below 139, in a spectrum that reaches 203. Half is carried by free paths of over 4.0 nm, in modes that hold 2.0% of the heat capacity. Half is carried by phonons that are faster than 1.5 km/s, and half by those that live longer than 3.1 ps. These medians follow whichever modes still carry the heat, so more scattering can raise them. Those figures are of the mean over directions. In the worst one, half of the heat is carried by modes that hold 0.14% of the heat capacity, and the carriers' velocities have a median component that way of 1.3 km/s, and their lifetimes a median of 8.9 ps. In the best, those are 1.8%, 1.2 km/s and 2.4 ps.", "By frequency, in steps of 20 cm⁻¹ from zero, the shares of the heat are 30, 17, 17, 10, 6, 4, 6 and 6%, with 3% above 160. By branch, counted from the lowest at each wavevector, the first 6 carry 13, 26, 14, 6, 4 and 2%, and the other 18 together 35%.", "These are the 8 modes with the largest shares of the heat on this mesh of 1,275 wavevectors, each with its number of equivalent wavevectors, its frequency, speed and lifetime, and their joint share: branch 1 at q = (0, 1/17, 0), ×2, 6 cm⁻¹, 2.0 km/s, 82 ps, 2.9%; branch 2 at q = (0, 0, 1/5), ×2, 9 cm⁻¹, 1.5 km/s, 79 ps, 2.0%; branch 3 at q = (0, 1/17, 0), ×2, 17 cm⁻¹, 3.4 km/s, 20 ps, 2.0%; branch 2 at q = (1/15, 0, 0), ×2, 13 cm⁻¹, 2.5 km/s, 31 ps, 1.9%; branch 2 at q = (0, 1/17, 0), ×2, 12 cm⁻¹, 2.6 km/s, 31 ps, 1.8%; branch 2 at q = (1/15, 1/17, 0), ×4, 12 cm⁻¹, 1.6 km/s, 44 ps, 1.7%; branch 3 at q = (0, 1/17, 1/5), ×4, 22 cm⁻¹, 2.7 km/s, 12 ps, 1.5%; branch 3 at q = (1/15, 0, 0), ×2, 15 cm⁻¹, 2.9 km/s, 19 ps, 1.5%. The modes nearest Γ also stand for the longer waves that the mesh misses, so their shares, and those of the lowest frequencies, depend on the mesh. The four-phonon rates are sampled at random, so the lifetime and share of a mode that is scattered mostly that way can be far off.", "It would be 29% higher without four-phonon scattering, 1% higher with one isotope of each element, and the same by relaxation times, which treat every collision as resisting the flow. Tunnelling between modes gives 25% of it, or 0.19 W/(m K), which is left out of the shares of the heat above. Our own correction for the longest sound waves, which phono3py's mesh samples poorly, gives 8% of the conductivity. In grains of 100 nm, whose walls scatter every phonon, it is 0.64 W/(m K), or 88% as much. That includes 0.19 W/(m K) of tunnelling, which was calculated again with the walls' scattering added to the modes' widths. Of the heat in those grains, tunnelling aside, half is carried below 50 cm⁻¹ and nine tenths below 142, and the lowest three branches carry 45%. With tunnelling, the conductivity within such a grain is 0.70 W/(m K) along a, 0.87 along b and 0.35 along c. Tunnelling isn't calculated again for the mean values without four-phonon scattering and with one isotope of each element, but is held at 0.19 W/(m K).", "By the fitted force constants, the lowest optical mode at Γ is 31 cm⁻¹, moving the atoms mostly along b, with 46% of its kinetic energy on Sn (18% on Sn1 and 17% on Sn2), 41% on Se (12% on Se3) and 13% on Sr; and the lowest mode of the waves that double the cell, at q = (0, 0, 1/2), is 15 cm⁻¹, moving the atoms mostly along a, with 52% of its kinetic energy on Sn (25% on Sn1 and 17% on Sn2) and 41% on Se (14% on Se4 and 11% on Se2). Under 40 cm⁻¹ the fit can be off by tens of cm⁻¹, and can hide a weak instability. A mode can be low because its atoms are heavy, so these shares needn't show which atom is held most loosely.", "At 300 K its phonons are strongly damped. Heat then also shifts their frequencies, which is left out, and can change the value by a third or more.", "A separate calculation of its harmonic spectrum, by frozen waves, found no imaginary mode at its own wavevectors.", "The remaining notes are on the crystal's structure and ground state.", "At its size, the gap in r²SCAN+rVV10 is typically 20 to 40% too narrow, by our tests, and can be under half the real one."]}, "run_times": {"this_property": ["Drawing of randomly displaced supercells: 1 s on 4 vCPUs (AMD EPYC).", "r²SCAN+rVV10 single point, 182 runs: from 17 s (24 atoms, 12 k-points) to 5.3 min (40 atoms, 18 k-points) on 4 vCPUs, summing to 3.2 h.", "r²SCAN DFPT permittivity and Born charges with their ground state (8 atoms, 196 k-points, 1,050-point k-mesh for the density and further k-points of its own for the field's response): 1.7 min on 16 vCPUs (AMD EPYC).", "phono3py and FourPhonon, phonon Boltzmann transport with three-phonon scattering and randomly sampled four-phonon processes, after a fit of force constants to given forces (8 atoms, 1,275 three-phonon q-points): 4.5 min on 16 vCPUs (AMD EPYC).", "Together these used 15 vCPU-hours."]}}